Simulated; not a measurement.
{"subject": "A step of wet etching: the Si–H bond of Si(GeH₃)(OH)₂–H, attacked in water by F⁻, with 3 further water molecules", "context": "The cluster is a free molecule that stands for one site of SiGe, with no lattice to hold it. The etchant is met in ammonium fluoride and buffered HF. Clusters and etchants are crossed systematically, so this needn't be a workable etch, and one step's rate isn't a film's etch rate.", "cluster_smiles": "O[Si:1](O)([GeH3])[H:2]", "etchant_smiles": "[F-:3]", "numbered_atoms": "1 is the centre, 2 leaves it, and 3 or an atom like it attacks. Protons on N, O, S and halogens are free to move, so the names are of the starting forms.", "total_charge": -1, "method": {"search": "A learned potential (OrbMol-v2), with a correction for the solvent that we fitted to DFT, searched at random for the complexes, intermediates and saddles, with protons passing directly or by way of the other molecules. It kept only paths on which the named etchant breaks the named bond, though a water may bind the centre too, and which leave the cluster's other bonds whole. So an attack by another of the molecules, on another bond or on a capping group may be faster. Most of that search ran on a quicker network that we taught to copy the potential, which then refined the lowest. All structures are closed shells, so no path by way of radicals, or of the solid's own electrons and holes, was searched.", "structures_and_vibrations": "B3LYP-D4 in PySCF, in a C-PCM continuum of water with SMD's radii (but at least 2 Å for metals), then converged the lowest candidates, followed each saddle downhill to both its ends by relaxations in short steps, and gave the vibrations, by differences of its forces. Its basis is def2-SVP on H to F, and def2-TZVP on heavier atoms without the main groups' f functions, with diffuse functions on N, chalcogens and halogens. Every structure, vibration and energy here is from DFT or beyond. ", "energies": "Final energies are single points by PySCF, in the def2-TZVPD basis with density fitting, in SMD's continuum of water at 25 °C, with SMD18's radii for Br and I and at least 2 Å for each metal. Elements past Kr have def2's scalar-relativistic core potentials, and there is no other relativity, no spin–orbit coupling and no counterpoise correction. The second continuum is C-PCM, with 1.2 times the van der Waals radii (1.32 Å for H, and at least 2.4 Å for metals) and no surface tensions. The values in a vacuum are on the same structures. There most ions with two or more negative charges don't bind their last electrons, which only the basis holds in. CCSD(T) is a composite estimate of its basis limit in a vacuum, with ωB97M-V's solvation energy added: Hartree–Fock in quadruple zeta, MP2's correlation extrapolated from triple and quadruple zeta (both by PySCF), and Psi4's DLPNO-CCSD(T) less its local MP2 in triple zeta, with its normal cut-offs, but for a tight one on pairs and looser ones on triples. The bases are jun-cc-pV(n+d)Z for H, B to F and Al to Cl, cc-pwCVnZ for the d block, and aug-cc-pwCVnZ less its highest diffuse shell for the heavier p block, with core potentials from Cu on. The d block's outer cores and the heavier p block's d shells are correlated, and other cores are frozen. On 14 small reactions of ours, the local approximation was 0.014 eV (0.6% of their mean size) from canonical CCSD(T) on average, and at most 0.04 eV (3%), and bound every complex a little too weakly.", "charges_and_bond_orders": "Charges, Wiberg's bond orders (both in intrinsic atomic orbitals) and frontier levels are ωB97M-V's in SMD. Atoms are numbered by their lines in that point's own structure, and angles are in degrees.", "free_energies": "A free energy adds to each method's energy the zero-point and thermal terms of a rigid rotor and harmonic oscillator, with Grimme's free-rotor entropy for soft modes, at 1 mol/L. Each state is the lowest arrangement that was found for it, with no symmetry number or entropy of conformers, so values are for one bond. Changes of conformer and of hydrogen bonds, the moves of protons away from an intermediate's centre or within the reactants' and products' complexes, and a metal's uptake of water are all taken to be fast.", "barriers_and_rates": "The barrier is the largest rise in free energy along the path, from the separate reactants, their complex, or any intermediate that is reached before that rise's top. B3LYP-D4, with estimated thermal terms, judges which minima off the path are so reached. But where such a minimum seemed deep enough to raise the barrier, and its way in lay within about 30 kJ/mol of that top, ωB97M-V at 25 °C settles it for all methods. Every method's barrier is along the path that is lowest by ωB97M-V, which needn't be its own lowest. Rates are Eyring's, with no tunnelling or recrossing. The continuum is that of pure water at 25 °C at every temperature, which is a rough stand-in for a hot or concentrated bath, and its own entropy is counted in the energy. Bringing molecules together costs a gas's entropy here, so a barrier from the separate reactants probably grows too fast with temperature, by roughly 15 kJ/mol in 100 K, and these rates give no reliable activation energy."}, "known_errors": "These calculations missed their check against measurements, in every method. On 31 measured rates of molecules in water, ωB97M-V's barriers are 13 kJ/mol (17%) off on average, which is over a hundredfold in rate. It orders 49 of 53 clearly different pairs of molecules' rates rightly, but its differences are about as far off as the measured ones are large. Against 19 etch rates of Si, Ge and their compounds, each taken as one site's barrier, it's 27 kJ/mol (30%) off, and orders only 16 of 21 clear pairs rightly, so it doesn't predict selectivities. Its 22 activation energies are 30 kJ/mol (51%) too low on average. No molecule tested an oxidation, fluoride's attack on Si, or any bond of Si or Ge but Si–O, and nothing tested HfO₂, ZrO₂, a low-k film or any III–V compound but AlN. For Si–Si and Si–H bonds, ωB97M-V's barriers are 4 kJ/mol (5%) off on average against five etch rates of silicon, in baths with no oxidant. In our own tests, three new searches in place of the one, with an earlier and less thorough way of following them up, moved 102 barriers by 4 kJ/mol (6%) on average, 13 of them by over 10, and by at most 26. Converging and vibrating the structures again in a triple-zeta basis on every atom moved 21 smaller cases' barriers by 1.2 kJ/mol (1.4%) on average, and by at most 4. The forces leave out the grid's response. Adding it, on a finer grid, moved 34 structures' free energies by 0.3 kJ/mol on average (0.4% of a typical barrier), and by at most 3.", "separate_reactants": {"about": "The zero of every level is the cluster alone at 1 mol/L, and the etchant together with its waters at 1 mol/L, each in the continuum.", "cluster": {"centre": "Si2", "centre's_charge": 1.28, "centre's_neighbours": [{"atoms": "Si2–H6", "group": "H, which leaves", "length_ang": 1.477, "bond_order": 0.89, "charge": -0.18}, {"atoms": "Si2–O1", "group": "OH", "length_ang": 1.658, "bond_order": 0.75, "charge": -0.91, "hydrogen_bonds_accepted": 0, "angle_from_the_leaving_atom": 104}, {"atoms": "Si2–O3", "group": "OH", "length_ang": 1.658, "bond_order": 0.75, "charge": -0.91, "hydrogen_bonds_accepted": 0, "angle_from_the_leaving_atom": 104}, {"atoms": "Si2–Ge4", "group": "GeH₃", "length_ang": 2.392, "bond_order": 0.92, "charge": 0.14, "angle_from_the_leaving_atom": 115}], "highest_filled_eV": -9.667, "lowest_empty_eV": 0.887}, "etchant_with_its_waters": {"molecules": "F⁻ + 3 H₂O", "highest_filled_eV": -11.043, "imaginary_modes_counted_as_real_per_cm": ["44i"]}}, "mechanism": "associative: the centre takes a new group, and the bond breaks afterwards", "lowest_path_found": [{"point": "the reactants' complex", "molecules": "GeSiH₆O₂ + F⁻ + 3 H₂O", "free_energy_at_25_C_kJ_per_mol": {"ωB97M-V": 17.4, "PBE0-D3(BJ)": 11.1, "r²SCAN-D4": 6.4, "LC-ωPBE-D3(BJ)": 22.1, "CCSD(T)": 20.9, "ωB97M-V in C-PCM": 11.3}, "energy_without_thermal_terms_by_ωB97M-V_kJ_per_mol": -57.9, "centre": "Si2", "centre's_charge": 1.28, "centre's_neighbours": [{"atoms": "Si2–H5", "group": "H, which leaves", "length_ang": 1.483, "bond_order": 0.89, "charge": -0.19}, {"atoms": "Si2–O1", "group": "OH", "length_ang": 1.647, "bond_order": 0.78, "charge": -0.94, "hydrogen_bonds_accepted": 0, "angle_from_the_leaving_atom": 105}, {"atoms": "Si2–O3", "group": "OH", "length_ang": 1.64, "bond_order": 0.79, "charge": -0.95, "hydrogen_bonds_accepted": 0, "angle_from_the_leaving_atom": 106}, {"atoms": "Si2–Ge4", "group": "GeH₃", "length_ang": 2.401, "bond_order": 0.89, "charge": 0.12, "angle_from_the_leaving_atom": 109}]}, {"point": "saddle 1", "what": "Between the two ends of its descents, Si2–F6 forms.", "unstable_mode_per_cm": "120i", "that_mode_mostly_changes": ["Si2–F6"], "free_energy_at_25_C_kJ_per_mol": {"ωB97M-V": 33.5, "PBE0-D3(BJ)": 40.5, "r²SCAN-D4": 29.6, "LC-ωPBE-D3(BJ)": 45.5, "CCSD(T)": 40.1, "ωB97M-V in C-PCM": 29.4}, "energy_without_thermal_terms_by_ωB97M-V_kJ_per_mol": -43.0, "centre": "Si2", "centre's_charge": 1.29, "centre's_neighbours": [{"atoms": "Si2–H5", "group": "H, which leaves", "length_ang": 1.508, "bond_order": 0.81, "charge": -0.27}, {"atoms": "Si2–O1", "group": "OH", "length_ang": 1.665, "bond_order": 0.75, "charge": -0.93, "hydrogen_bonds_accepted": 0, "angle_from_the_leaving_atom": 96}, {"atoms": "Si2–O3", "group": "OH", "length_ang": 1.68, "bond_order": 0.72, "charge": -0.92, "hydrogen_bonds_accepted": 0, "angle_from_the_leaving_atom": 95}, {"atoms": "Si2–Ge4", "group": "GeH₃", "length_ang": 2.4, "bond_order": 0.87, "charge": 0.11, "angle_from_the_leaving_atom": 101}, {"atoms": "Si2–F6", "group": "F", "length_ang": 2.111, "bond_order": 0.23, "charge": -0.65, "hydrogen_bonds_accepted": 2, "angle_from_the_leaving_atom": 177}]}, {"point": "intermediate 1", "what": "an adduct", "molecules": "GeSiH₆O₂F⁻ + 3 H₂O", "free_energy_at_25_C_kJ_per_mol": {"ωB97M-V": 22.2, "PBE0-D3(BJ)": 28.3, "r²SCAN-D4": 19.9, "LC-ωPBE-D3(BJ)": 36.1, "CCSD(T)": 25.3, "ωB97M-V in C-PCM": 14.8}, "energy_without_thermal_terms_by_ωB97M-V_kJ_per_mol": -55.0, "centre": "Si2", "centre's_charge": 1.38, "centre's_neighbours": [{"atoms": "Si2–H5", "group": "H, which leaves", "length_ang": 1.491, "bond_order": 0.82, "charge": -0.23}, {"atoms": "Si2–O1", "group": "OH", "length_ang": 1.701, "bond_order": 0.67, "charge": -0.88, "hydrogen_bonds_accepted": 1, "angle_from_the_leaving_atom": 119}, {"atoms": "Si2–O3", "group": "OH", "length_ang": 1.7, "bond_order": 0.67, "charge": -0.9, "hydrogen_bonds_accepted": 1, "angle_from_the_leaving_atom": 119}, {"atoms": "Si2–Ge4", "group": "GeH₃", "length_ang": 2.484, "bond_order": 0.76, "charge": 0.01, "angle_from_the_leaving_atom": 94}, {"atoms": "Si2–F6", "group": "F", "length_ang": 1.786, "bond_order": 0.42, "charge": -0.65, "hydrogen_bonds_accepted": 1, "angle_from_the_leaving_atom": 88}]}, {"point": "saddle 2", "what": "Between the two ends of its descents, Si2–H5 breaks.", "unstable_mode_per_cm": "146i", "that_mode_mostly_changes": ["Si2–H5"], "free_energy_at_25_C_kJ_per_mol": {"ωB97M-V": 68.9, "PBE0-D3(BJ)": 64.2, "r²SCAN-D4": 52.9, "LC-ωPBE-D3(BJ)": 79.5, "CCSD(T)": 80.1, "ωB97M-V in C-PCM": 58.5}, "energy_without_thermal_terms_by_ωB97M-V_kJ_per_mol": 9.4, "centre": "Si2", "centre's_charge": 1.58, "centre's_neighbours": [{"atoms": "Si2–H5", "group": "H, which leaves", "length_ang": 2.594, "bond_order": 0.11, "charge": -0.48}, {"atoms": "Si2–O1", "group": "OH", "length_ang": 1.64, "bond_order": 0.77, "charge": -0.94, "hydrogen_bonds_accepted": 0, "angle_from_the_leaving_atom": 82}, {"atoms": "Si2–O3", "group": "OH", "length_ang": 1.633, "bond_order": 0.78, "charge": -0.94, "hydrogen_bonds_accepted": 0, "angle_from_the_leaving_atom": 85}, {"atoms": "Si2–Ge4", "group": "GeH₃", "length_ang": 2.374, "bond_order": 0.89, "charge": 0.12, "angle_from_the_leaving_atom": 71}, {"atoms": "Si2–F6", "group": "F", "length_ang": 1.648, "bond_order": 0.56, "charge": -0.62, "hydrogen_bonds_accepted": 0, "angle_from_the_leaving_atom": 174}], "other_imaginary_modes_counted_as_real_per_cm": ["9i"]}, {"point": "intermediate 2", "what": "an intermediate with the bond broken and a new group on the centre", "molecules": "GeSiH₅O₂F + H⁻ + 3 H₂O", "free_energy_at_25_C_kJ_per_mol": {"ωB97M-V": 55.3, "PBE0-D3(BJ)": 49.6, "r²SCAN-D4": 37.1, "LC-ωPBE-D3(BJ)": 65.1, "CCSD(T)": 63.7, "ωB97M-V in C-PCM": 48.2}, "energy_without_thermal_terms_by_ωB97M-V_kJ_per_mol": -6.3, "centre": "Si2", "centre's_charge": 1.61, "centre's_neighbours": [{"atoms": "Si2–H5", "group": "H, which leaves", "length_ang": 3.425, "bond_order": 0, "charge": -0.51}, {"atoms": "Si2–O1", "group": "OH", "length_ang": 1.639, "bond_order": 0.77, "charge": -0.92, "hydrogen_bonds_accepted": 1, "angle_from_the_leaving_atom": 80}, {"atoms": "Si2–O3", "group": "OH", "length_ang": 1.62, "bond_order": 0.82, "charge": -0.96, "hydrogen_bonds_accepted": 0, "angle_from_the_leaving_atom": 37}, {"atoms": "Si2–Ge4", "group": "GeH₃", "length_ang": 2.38, "bond_order": 0.9, "charge": 0.13, "angle_from_the_leaving_atom": 112}, {"atoms": "Si2–F6", "group": "F", "length_ang": 1.632, "bond_order": 0.59, "charge": -0.6, "hydrogen_bonds_accepted": 0, "angle_from_the_leaving_atom": 135}]}, {"point": "saddle 3", "what": "Between the two ends of its descents, H10 moves from O1 to H5.", "unstable_mode_per_cm": "251i", "that_mode_mostly_changes": ["H5–H10"], "free_energy_at_25_C_kJ_per_mol": {"ωB97M-V": 69.1, "PBE0-D3(BJ)": 66.9, "r²SCAN-D4": 54.6, "LC-ωPBE-D3(BJ)": 80.5, "CCSD(T)": 79.2, "ωB97M-V in C-PCM": 57.4}, "energy_without_thermal_terms_by_ωB97M-V_kJ_per_mol": 15.0, "centre": "Si2", "centre's_charge": 1.61, "centre's_neighbours": [{"atoms": "Si2–H5", "group": "H, which leaves", "length_ang": 4.209, "bond_order": 0, "charge": -0.6}, {"atoms": "Si2–O1", "group": "OH", "length_ang": 1.638, "bond_order": 0.78, "charge": -0.91, "hydrogen_bonds_accepted": 0, "angle_from_the_leaving_atom": 46}, {"atoms": "Si2–O3", "group": "OH", "length_ang": 1.628, "bond_order": 0.79, "charge": -0.93, "hydrogen_bonds_accepted": 1, "angle_from_the_leaving_atom": 66}, {"atoms": "Si2–Ge4", "group": "GeH₃", "length_ang": 2.375, "bond_order": 0.91, "charge": 0.16, "angle_from_the_leaving_atom": 133}, {"atoms": "Si2–F6", "group": "F", "length_ang": 1.629, "bond_order": 0.6, "charge": -0.59, "hydrogen_bonds_accepted": 0, "angle_from_the_leaving_atom": 118}], "other_changing_bonds": [{"atoms": "H5–H10", "length_ang": 2.467, "bond_order": 0}]}, {"point": "the products' complex", "molecules": "GeSiH₄O₂F⁻ + H₂ + 3 H₂O", "free_energy_at_25_C_kJ_per_mol": {"ωB97M-V": -63.7, "PBE0-D3(BJ)": -57.5, "r²SCAN-D4": -73.9, "LC-ωPBE-D3(BJ)": -52.7, "CCSD(T)": -65.1, "ωB97M-V in C-PCM": -71.6}, "energy_without_thermal_terms_by_ωB97M-V_kJ_per_mol": -106.3, "centre": "Si2", "centre's_charge": 1.6, "centre's_neighbours": [{"atoms": "Si2–H5", "group": "H₂, which leaves", "length_ang": 3.777, "bond_order": 0, "charge": -0.0}, {"atoms": "Si2–O1", "group": "OH", "length_ang": 1.65, "bond_order": 0.73, "charge": -0.95, "hydrogen_bonds_accepted": 0}, {"atoms": "Si2–O3", "group": "O", "length_ang": 1.582, "bond_order": 1.0, "charge": -1.08, "hydrogen_bonds_accepted": 2}, {"atoms": "Si2–Ge4", "group": "GeH₃", "length_ang": 2.389, "bond_order": 0.85, "charge": 0.07}, {"atoms": "Si2–F6", "group": "F", "length_ang": 1.647, "bond_order": 0.56, "charge": -0.61, "hydrogen_bonds_accepted": 0}]}], "barrier": {"at_25_C_kJ_per_mol": {"ωB97M-V": 69.1, "PBE0-D3(BJ)": 66.9, "r²SCAN-D4": 54.6, "LC-ωPBE-D3(BJ)": 80.5, "CCSD(T)": 80.1, "ωB97M-V in C-PCM": 58.5}, "range_over_the_methods_kJ_per_mol": 25.9, "that_range_as_percent_of_ωB97M-V's_barrier": 38, "by_ωB97M-V_it_runs": "from the separate reactants to saddle 3", "its_parts_by_ωB97M-V_kJ_per_mol": {"energy_in_a_vacuum": -57.1, "the_continuum": 72.1, "zero_point_energy": -3.4, "thermal_enthalpy": -3.6, "minus_T_times_entropy": 61.1}, "the_same_rise_by_the_structures'_B3LYP-D4_kJ_per_mol": 82.2}, "rates": [{"celsius": 25, "barrier_by_ωB97M-V_kJ_per_mol": 69.1, "log10_of_the_rate_per_second_with_1_mol_per_L_of_etchant": {"ωB97M-V": 0.7, "PBE0-D3(BJ)": 1.1, "r²SCAN-D4": 3.2, "LC-ωPBE-D3(BJ)": -1.3, "CCSD(T)": -1.2, "ωB97M-V in C-PCM": 2.5}, "log10_of_the_dilute_rate_constant_from_the_separate_reactants_by_ωB97M-V_L_per_mol_s": 0.7}, {"celsius": 80, "barrier_by_ωB97M-V_kJ_per_mol": 80.3, "log10_of_the_rate_per_second_with_1_mol_per_L_of_etchant": {"ωB97M-V": 1.0, "PBE0-D3(BJ)": 1.3, "r²SCAN-D4": 3.1, "LC-ωPBE-D3(BJ)": -0.7, "CCSD(T)": -0.7, "ωB97M-V in C-PCM": 2.5}}], "another_path": {"mechanism": "associative: the centre takes a new group, and the bond breaks afterwards", "points": ["the reactants' complex", "saddle 1", "intermediate 1", {"point": "saddle 4", "what": "Between the two ends of its descents, Si2–H5 breaks, H10 moves from O1 to O8 and H18 moves from O8 to H5.", "unstable_mode_per_cm": "1122i", "that_mode_mostly_changes": ["O8–H18", "H5–H18"], "free_energy_at_25_C_kJ_per_mol": {"ωB97M-V": 77.4, "PBE0-D3(BJ)": 68.7, "r²SCAN-D4": 51.9, "LC-ωPBE-D3(BJ)": 85.7, "CCSD(T)": 86.1, "ωB97M-V in C-PCM": 63.7}, "energy_without_thermal_terms_by_ωB97M-V_kJ_per_mol": 16.7, "centre": "Si2", "centre's_charge": 1.52, "centre's_neighbours": [{"atoms": "Si2–H5", "group": "H₂, which leaves", "length_ang": 2.029, "bond_order": 0.24, "charge": -0.33}, {"atoms": "Si2–O1", "group": "OH", "length_ang": 1.656, "bond_order": 0.75, "charge": -0.94, "hydrogen_bonds_accepted": 0, "angle_from_the_leaving_atom": 87}, {"atoms": "Si2–O3", "group": "OH", "length_ang": 1.649, "bond_order": 0.75, "charge": -0.94, "hydrogen_bonds_accepted": 0, "angle_from_the_leaving_atom": 86}, {"atoms": "Si2–Ge4", "group": "GeH₃", "length_ang": 2.382, "bond_order": 0.88, "charge": 0.12, "angle_from_the_leaving_atom": 77}, {"atoms": "Si2–F6", "group": "F", "length_ang": 1.673, "bond_order": 0.52, "charge": -0.64, "hydrogen_bonds_accepted": 0, "angle_from_the_leaving_atom": 176}], "other_changing_bonds": [{"atoms": "H5–H18", "length_ang": 1.012, "bond_order": 0.45}, {"atoms": "O8–H18", "length_ang": 1.238, "bond_order": 0.41}]}, "the products' complex"], "barrier_at_25_C_kJ_per_mol": {"ωB97M-V": 77.4, "PBE0-D3(BJ)": 68.7, "r²SCAN-D4": 51.9, "LC-ωPBE-D3(BJ)": 85.7, "CCSD(T)": 86.1, "ωB97M-V in C-PCM": 63.7}}, "net_reaction": {"about": "That bond's reaction with the neutral reagent, between separate molecules in the continuum with no explicit water, each at 1 mol/L but for water, which is pure. Against eight measured equilibria, ωB97M-V's net reactions are 28 kJ/mol (109%) too favourable for the four in which HF replaces a borate's OH, and 6 (47%) off on average for the rest. Against the NBS tables (Wagman et al., J. Phys. Chem. Ref. Data 11, Suppl. 2, 1982), ωB97M-V in SMD hydrates a lone HF 14 kJ/mol (43%) too weakly, and a water 4 kJ/mol (16%) too strongly, which by itself makes the side with HF too high.", "smiles": "F + O[SiH](O)[GeH3] >> O[Si](O)(F)[GeH3] + [H][H]", "free_energy_at_25_C_kJ_per_mol": {"ωB97M-V": -126.3, "PBE0-D3(BJ)": -116.8, "r²SCAN-D4": -133.7, "LC-ωPBE-D3(BJ)": -120.7, "CCSD(T)": -124.4, "ωB97M-V in C-PCM": -130.4}, "energy_without_thermal_terms_by_ωB97M-V_kJ_per_mol": -122.1}, "starts_in_the_search": 9152, "series": ["Si–H, with OH or GeH₃ on the centre, in which what changes is the number of GeH₃ groups on the centre", "Si(GeH₃)–H, with H or OH on the centre, in which what changes is the number of OH groups on the centre", "Si(GeH₃)(OH)₂–H with each etchant"], "structures_ang": {"the separate cluster": ["O -0.442 -1.701 1.087", "Si 0.398 -0.875 -0.080", "O 1.960 -0.558 0.377", "Ge -0.744 1.148 -0.652", "H -0.823 -1.207 1.831", "H 0.532 -1.844 -1.187", "H 2.138 0.203 0.952", "H -0.826 2.081 0.575", "H -0.011 1.902 -1.780", "H -2.182 0.850 -1.123"], "the reactants' complex": ["O -2.001 0.097 -0.478", "Si -1.055 -0.954 -1.322", "O 0.261 -0.255 -2.005", "Ge -0.435 -2.834 0.037", "H -1.900 -1.432 -2.444", "F 1.944 1.010 -0.612", "O -0.902 1.520 1.507", "O 0.515 3.158 -0.243", "O 1.514 0.184 1.814", "H -1.611 0.593 0.298", "H 0.948 0.226 -1.436", "H -1.667 -3.458 0.734", "H 0.203 -3.948 -0.826", "H 0.585 -2.508 1.152", "H -0.108 0.989 1.759", "H -0.512 2.223 0.934", "H 0.032 3.330 -1.064", "H 1.095 2.370 -0.442", "H 1.357 -0.771 1.756", "H 1.737 0.461 0.880"], "saddle 1": ["O -1.784 0.290 -0.369", "Si -0.838 -0.666 -1.352", "O -0.063 0.019 -2.675", "Ge 0.094 -2.668 -0.416", "H -1.984 -1.231 -2.155", "F 0.808 0.163 -0.325", "O -0.917 1.942 1.811", "O 0.911 2.804 -0.173", "O 1.004 -0.063 2.299", "H -1.377 0.797 0.365", "H 0.792 0.415 -2.446", "H 1.586 -2.879 -0.779", "H 0.031 -2.698 1.133", "H -0.641 -3.954 -0.887", "H -0.310 1.271 2.192", "H -0.336 2.450 1.205", "H 0.918 1.824 -0.320", "H 0.475 3.171 -0.956", "H 0.986 -0.057 1.309", "H 0.646 -0.930 2.541"], "intermediate 1": ["O 0.931 0.732 -0.994", "Si -0.630 0.138 -1.316", "O -1.693 -0.317 -0.070", "Ge 0.275 -2.174 -1.373", "H -1.115 0.107 -2.726", "F -1.249 1.809 -1.191", "O 2.205 -0.191 1.265", "O -0.333 0.158 2.406", "O -0.820 2.798 1.416", "H 0.982 1.701 -0.945", "H -2.358 0.360 0.136", "H 1.398 -2.411 -2.438", "H 0.915 -2.755 -0.069", "H -0.780 -3.266 -1.751", "H 2.325 -1.145 1.141", "H 1.817 0.118 0.411", "H -0.846 -0.168 1.637", "H 0.601 0.013 2.131", "H -0.997 2.557 0.485", "H -0.628 1.935 1.844"], "saddle 2": ["O 1.753 -1.059 1.591", "Si 0.982 0.385 1.494", "O 1.519 1.393 0.326", "Ge -1.353 0.401 1.926", "H -0.258 -0.828 -0.436", "F 1.646 1.102 2.821", "O 0.930 -2.877 -0.259", "O 0.380 2.019 -2.030", "O -1.559 0.118 -2.220", "H 1.538 -1.768 0.935", "H 1.060 1.524 -0.546", "H -1.697 1.119 3.261", "H -1.906 -1.034 2.029", "H -2.117 1.138 0.809", "H 0.355 -2.046 -0.454", "H 1.532 -2.942 -1.017", "H 0.995 1.886 -2.767", "H -0.362 1.381 -2.194", "H -2.382 0.434 -1.815", "H -1.057 -0.345 -1.455"], "intermediate 2": ["O -1.473 0.776 -0.103", "Si -0.100 1.599 0.249", "O 0.641 1.029 1.573", "Ge 1.296 1.723 -1.674", "H 0.439 -1.249 2.074", "F -0.537 3.130 0.609", "O -0.920 -1.413 -1.930", "O -2.017 -1.166 1.624", "O 1.178 -2.070 -0.202", "H -1.785 0.093 0.563", "H 0.569 -0.004 1.807", "H 2.307 2.881 -1.544", "H 0.477 1.942 -2.962", "H 2.093 0.412 -1.824", "H -1.247 -0.615 -1.475", "H -0.179 -1.705 -1.350", "H -2.458 -0.886 2.441", "H -1.048 -1.276 1.879", "H 0.900 -1.764 0.711", "H 1.863 -1.437 -0.468"], "saddle 3": ["O -1.342 -0.127 0.913", "Si -1.188 -0.370 -0.700", "O 0.270 0.085 -1.263", "Ge -3.051 0.616 -1.793", "H 1.438 1.001 2.291", "F -1.239 -1.973 -0.986", "O 1.472 -1.422 2.035", "O 2.292 -1.867 -0.577", "O 1.609 1.869 0.054", "H -0.559 -0.204 1.487", "H 0.773 0.829 -0.785", "H -3.003 2.146 -1.619", "H -4.372 0.090 -1.200", "H -3.016 0.288 -3.297", "H 1.503 -0.410 2.174", "H 1.948 -1.794 2.792", "H 2.077 -1.767 0.380", "H 1.662 -1.255 -1.003", "H 1.188 2.742 0.070", "H 1.538 1.521 1.027"], "the products' complex": ["O 0.358 1.187 -1.828", "Si 0.579 1.529 -0.229", "O 1.332 0.422 0.613", "Ge -1.496 2.208 0.742", "H -1.696 -1.436 0.316", "F 1.457 2.920 -0.315", "O 1.841 -1.948 -0.382", "O 0.121 -0.630 2.743", "O 0.190 -1.447 -2.475", "H 0.244 0.234 -2.083", "H 1.698 -1.027 0.007", "H -1.335 2.691 2.203", "H -2.512 1.043 0.771", "H -2.170 3.364 -0.036", "H 2.772 -1.974 -0.646", "H 0.791 -1.751 -1.744", "H 0.570 -0.224 1.947", "H -0.584 -1.175 2.364", "H -1.481 -2.166 0.289", "H -0.678 -1.819 -2.258"], "saddle 4": ["O -0.383 -0.285 2.121", "Si 0.525 0.888 1.385", "O -0.264 1.944 0.393", "Ge 2.858 0.521 1.073", "H 0.597 -0.346 -0.225", "F 0.596 1.908 2.708", "O -1.225 1.310 -2.070", "O -0.949 -1.946 0.072", "O -2.544 -1.076 -1.857", "H -0.664 -1.026 1.530", "H -0.556 1.643 -0.504", "H 3.277 0.958 -0.350", "H 3.173 -0.989 1.183", "H 3.800 1.253 2.067", "H -1.722 0.452 -2.025", "H -0.511 1.149 -2.705", "H -0.506 -2.803 -0.027", "H -0.073 -1.102 -0.161", "H -1.997 -1.485 -1.122", "H -3.432 -0.968 -1.485"]}, "run_times": ["search by a learned potential (OrbMol-v2) plus a model of solvation, 2 runs (10 to 20 atoms): 170 to 1,020 s each on 16 vCPUs (Intel Xeon).", "convergence of saddles, with the descents to their ends, by B3LYP-D4 in C-PCM water, in PySCF, 4 runs (20 atoms): 277 to 1,672 s each on 8 vCPUs (AMD EPYC).", "relaxation of the lowest candidates by B3LYP-D4 in C-PCM water, in PySCF, 4 runs (20 atoms): 241 to 336 s each on 8 vCPUs (AMD EPYC, Intel Xeon).", "vibrations by B3LYP-D4 in C-PCM water, in PySCF, 8 runs (20 atoms): 271 to 410 s each on 16 vCPUs (AMD EPYC, Intel Xeon).", "search by a learned potential (OrbMol-v2) plus a model of solvation, 4 runs (2 to 10 atoms): 11 to 236 s each on 4 vCPUs (AMD EPYC).", "relaxation of the lowest candidates by B3LYP-D4 in C-PCM water, in PySCF, 5 runs (2 to 10 atoms): 12 to 149 s each on 4 vCPUs (AMD EPYC, Intel Xeon).", "vibrations by B3LYP-D4 in C-PCM water, in PySCF, 5 runs (2 to 10 atoms): 4 to 152 s each on 4 vCPUs (AMD EPYC, Intel Xeon).", "def2-TZVPD single points in PySCF, in four functionals in SMD water, and in ωB97M-V also in C-PCM and a vacuum, 13 runs (2 to 20 atoms): 5 to 463 s each on 4 vCPUs (AMD EPYC, Intel Xeon)."]}